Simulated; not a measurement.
{"formula": "Pt5Se4", "space_group": "P2_1/c", "property": "electric field gradients and quadrupole couplings", "method": {"name": "r²SCAN", "program": "dft", "known_error": "In our tests on 74 crystals, 83 quadrupole couplings of various elements lay typically 10% from the measured ones, and within 25% four times in five, though small ones can be far off."}, "notes": ["The gradients are for atoms at rest. Vzz is the tensor's principal value of largest size. A site's number counts its element's sites in the structure's order.", "Spin–orbit coupling is left out, which can move the gradients at and beside Pt. In our tests it moved some heavy elements' by next to nothing, and Bi's in Bi₂Se₃ by over half."], "caution": "Some of these results are doubtful; see the notes after them.", "values": {"sites": {"Pt1": {"Vzz_1e21_V_per_m2": null}, "Pt2": {"Vzz_1e21_V_per_m2": null}, "Pt3": {"Vzz_1e21_V_per_m2": null}, "Se1": {"Vzz_1e21_V_per_m2": 4.08, "asymmetry": 0.69, "Vzz_axis": "at 49° to its shortest bond (to Pt)"}, "Se2": {"Vzz_1e21_V_per_m2": 6.59, "asymmetry": 0.47, "Vzz_axis": "towards a neighbouring Pt"}}}, "structure": {"cell": {"a": 6.622, "b": 4.647, "c": 11.211, "beta": 101.6}, "sites": [["Pt", "2a", 0, 0, 0], ["Pt", "4e", 0.2231, 0.1616, 0.673], ["Pt", "4e", 0.3315, 0.6684, 0.0023], ["Se", "4e", 0.0886, 0.1351, 0.3622], ["Se", "4e", 0.4861, 0.5399, 0.3559]], "relaxed_in": "r²SCAN", "starting_structure": "a measured one from the Crystallography Open Database"}, "ground_state": {"method": "r²SCAN", "program": "dft", "energy_above_hull_meV_per_atom": 0, "magnetic_order": "none"}, "notes_on_the_results": {"notes": ["In 10²¹ V/m², Vzz comes out as +6.49 (asymmetry 0.44) at Pt1, +5.98 (asymmetry 0.53) at Pt2 and +6.6 (asymmetry 0.58) at Pt3. That isn't given as a value, since it's what is left of large parts that cancel, on which our codes have disagreed.", "By Löwdin's projections, Se1's p orbital along the axis of Vzz holds 1.42 electrons, and the two across it 1.44 each on average; Se2's p orbital along the axis of Vzz holds 1.40 electrons, and the two across it 1.45 each on average. These counts move charge from anions to cations, so they compare only between sites with like neighbours, and to about 0.03 electron. So small an imbalance says little about the gradient."]}, "run_times": {"this_property": ["r²SCAN single point with electric field gradients, 2 runs (18 atoms): 17 s (288 k-points) and 28 s (560 k-points) on 16 vCPUs (AMD EPYC).", "r²SCAN single point (18 atoms, 288 k-points): 32 s on 16 vCPUs (AMD EPYC).", "Together these used 21 vCPU-minutes."]}}